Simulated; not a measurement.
{"series": "recombinative desorption, as the reaction changes (crystal: Ge; face: (001)-2×1; cover of the other sites: H; site: two neighbouring top atoms that aren't dimerised, of which only the first reacts; site's atoms: Ge and Sn)", "what_changes": "the reaction", "about": "These values are gathered from the members' own records, and the series may have further members that aren't given here. A pair of members is compared in the methods that have both. The methods disagree on it if two put it in opposite orders, each by more than any stated margin, and it's otherwise too close to tell if one is within that margin. Signs are counted likewise. A percentage is null where the mean size is within the margin. Agreement between methods doesn't show that they're right.", "quantities": [{"quantity": "the barrier from the lowest earlier minimum on the surface to the saddle, in eV", "methods_and_checks": ["Plane-wave PAW DFT on slabs in the DFT code, with no zero-point terms. A learned potential proposed the structures, r²SCAN+rVV10 converged them, and any other method is a single point on those. This sort of step missed our check against measurements. Against 6 measured barriers to the desorption of H₂ from Si, Ge and diamond, and of HCl and HBr from Ge, with zero-point terms added and the lowest of our mechanisms for each, r²SCAN+rVV10 was off by 0.33 eV on average (15% of their mean size), and too high in 4. On the same structures the error was 0.34 eV (15%) in HSE06-D3(BJ), 0.43 eV (19%) in rev-vdW-DF2, 0.49 eV (21%) in RPBE. Of 8 differences over 0.3 eV between those cases, r²SCAN+rVV10 had the right sign in 8, and was off by 0.63 eV (39%) on average. Most of the references rest on desorption peaks with an assumed prefactor, and are uncertain by about 15%. The largest misses, on diamond, are each for one mechanism. RPBE has no dispersion term, so can put a state that dispersion binds, as it does a large adsorbed molecule, far too high. The methods' agreement is therefore also counted without it."], "members": [{"member": "Cl* + H* → HCl(g), with both atoms from the first of two neighbouring top atoms that aren't dimerised (GeH–Cl and SnH–H)", "r²SCAN+rVV10": 1.91, "HSE06-D3(BJ)": 1.99, "rev-vdW-DF2": 1.65, "RPBE": 1.6, "ωB97M-V": 2.21}, {"member": "H* + H* → H₂(g), with both atoms from the first of two neighbouring top atoms that aren't dimerised (GeH–H and SnH–H)", "note": "Its own record lists a doubt.", "r²SCAN+rVV10": 1.66, "HSE06-D3(BJ)": 1.73, "rev-vdW-DF2": 1.49, "RPBE": 1.55, "ωB97M-V": 1.82}], "agreement": {"margin": 0.03, "all methods but RPBE": {"on_each_member's_sign": {"agree": 2, "disagree": 0}, "on_each_pair's_order": {"agree": 1, "disagree": 0}}, "all methods": {"on_each_member's_sign": {"agree": 2, "disagree": 0}, "on_each_pair's_order": {"agree": 1, "disagree": 0}}, "HSE06-D3(BJ) against r²SCAN+rVV10": {"on_each_member's_sign": {"agree": 2, "disagree": 0}, "on_each_pair's_order": {"agree": 1, "disagree": 0}, "mean_difference": 0.075, "mean_absolute_difference_as_percent_of_the_mean_size": 4.2, "mean_absolute_difference_in_changes_between_members_as_percent_of_their_mean_size": 4.0}, "rev-vdW-DF2 against r²SCAN+rVV10": {"on_each_member's_sign": {"agree": 2, "disagree": 0}, "on_each_pair's_order": {"agree": 1, "disagree": 0}, "mean_difference": -0.215, "mean_absolute_difference_as_percent_of_the_mean_size": 12.0, "mean_absolute_difference_in_changes_between_members_as_percent_of_their_mean_size": 36.0}, "ωB97M-V against r²SCAN+rVV10": {"on_each_member's_sign": {"agree": 2, "disagree": 0}, "on_each_pair's_order": {"agree": 1, "disagree": 0}, "mean_difference": 0.23, "mean_absolute_difference_as_percent_of_the_mean_size": 12.9, "mean_absolute_difference_in_changes_between_members_as_percent_of_their_mean_size": 56.0}, "RPBE against r²SCAN+rVV10": {"on_each_member's_sign": {"agree": 2, "disagree": 0}, "on_each_pair's_order": {"agree": 1, "disagree": 0}, "mean_difference": -0.21, "mean_absolute_difference_as_percent_of_the_mean_size": 11.8, "mean_absolute_difference_in_changes_between_members_as_percent_of_their_mean_size": 80.0}}}, {"quantity": "the largest rise on the whole way from the reactants to the products, any desorption included, in eV", "methods_and_checks": ["Plane-wave PAW DFT on slabs in the DFT code, with no zero-point terms. A learned potential proposed the structures, r²SCAN+rVV10 converged them, and any other method is a single point on those. This sort of step missed our check against measurements. Against 6 measured barriers to the desorption of H₂ from Si, Ge and diamond, and of HCl and HBr from Ge, with zero-point terms added and the lowest of our mechanisms for each, r²SCAN+rVV10 was off by 0.33 eV on average (15% of their mean size), and too high in 4. On the same structures the error was 0.34 eV (15%) in HSE06-D3(BJ), 0.43 eV (19%) in rev-vdW-DF2, 0.49 eV (21%) in RPBE. Of 8 differences over 0.3 eV between those cases, r²SCAN+rVV10 had the right sign in 8, and was off by 0.63 eV (39%) on average. Most of the references rest on desorption peaks with an assumed prefactor, and are uncertain by about 15%. The largest misses, on diamond, are each for one mechanism. RPBE has no dispersion term, so can put a state that dispersion binds, as it does a large adsorbed molecule, far too high. The methods' agreement is therefore also counted without it."], "members": [{"member": "Cl* + H* → HCl(g), with both atoms from the first of two neighbouring top atoms that aren't dimerised (GeH–Cl and SnH–H)", "r²SCAN+rVV10": 1.91, "HSE06-D3(BJ)": 1.99, "rev-vdW-DF2": 1.65, "RPBE": 1.6, "ωB97M-V": 2.21}, {"member": "H* + H* → H₂(g), with both atoms from the first of two neighbouring top atoms that aren't dimerised (GeH–H and SnH–H)", "note": "Its own record lists a doubt.", "r²SCAN+rVV10": 1.66, "HSE06-D3(BJ)": 1.73, "rev-vdW-DF2": 1.49, "RPBE": 1.55, "ωB97M-V": 1.82}], "agreement": {"margin": 0.03, "all methods but RPBE": {"on_each_member's_sign": {"agree": 2, "disagree": 0}, "on_each_pair's_order": {"agree": 1, "disagree": 0}}, "all methods": {"on_each_member's_sign": {"agree": 2, "disagree": 0}, "on_each_pair's_order": {"agree": 1, "disagree": 0}}, "HSE06-D3(BJ) against r²SCAN+rVV10": {"on_each_member's_sign": {"agree": 2, "disagree": 0}, "on_each_pair's_order": {"agree": 1, "disagree": 0}, "mean_difference": 0.075, "mean_absolute_difference_as_percent_of_the_mean_size": 4.2, "mean_absolute_difference_in_changes_between_members_as_percent_of_their_mean_size": 4.0}, "rev-vdW-DF2 against r²SCAN+rVV10": {"on_each_member's_sign": {"agree": 2, "disagree": 0}, "on_each_pair's_order": {"agree": 1, "disagree": 0}, "mean_difference": -0.215, "mean_absolute_difference_as_percent_of_the_mean_size": 12.0, "mean_absolute_difference_in_changes_between_members_as_percent_of_their_mean_size": 36.0}, "ωB97M-V against r²SCAN+rVV10": {"on_each_member's_sign": {"agree": 2, "disagree": 0}, "on_each_pair's_order": {"agree": 1, "disagree": 0}, "mean_difference": 0.23, "mean_absolute_difference_as_percent_of_the_mean_size": 12.9, "mean_absolute_difference_in_changes_between_members_as_percent_of_their_mean_size": 56.0}, "RPBE against r²SCAN+rVV10": {"on_each_member's_sign": {"agree": 2, "disagree": 0}, "on_each_pair's_order": {"agree": 1, "disagree": 0}, "mean_difference": -0.21, "mean_absolute_difference_as_percent_of_the_mean_size": 11.8, "mean_absolute_difference_in_changes_between_members_as_percent_of_their_mean_size": 80.0}}}, {"quantity": "the reaction energy, in eV", "methods_and_checks": ["Plane-wave PAW DFT on slabs in the DFT code, with no zero-point terms. A learned potential proposed the structures, r²SCAN+rVV10 converged them, and any other method is a single point on those. This sort of step missed our check against measurements. Against 6 measured barriers to the desorption of H₂ from Si, Ge and diamond, and of HCl and HBr from Ge, with zero-point terms added and the lowest of our mechanisms for each, r²SCAN+rVV10 was off by 0.33 eV on average (15% of their mean size), and too high in 4. On the same structures the error was 0.34 eV (15%) in HSE06-D3(BJ), 0.43 eV (19%) in rev-vdW-DF2, 0.49 eV (21%) in RPBE. Of 8 differences over 0.3 eV between those cases, r²SCAN+rVV10 had the right sign in 8, and was off by 0.63 eV (39%) on average. Most of the references rest on desorption peaks with an assumed prefactor, and are uncertain by about 15%. The largest misses, on diamond, are each for one mechanism. RPBE has no dispersion term, so can put a state that dispersion binds, as it does a large adsorbed molecule, far too high. The methods' agreement is therefore also counted without it."], "members": [{"member": "Cl* + H* → HCl(g), with both atoms from the first of two neighbouring top atoms that aren't dimerised (GeH–Cl and SnH–H)", "r²SCAN+rVV10": 1.24, "HSE06-D3(BJ)": 1.26, "rev-vdW-DF2": 0.95, "RPBE": 0.59, "ωB97M-V": 1.4}, {"member": "H* + H* → H₂(g), with both atoms from the first of two neighbouring top atoms that aren't dimerised (GeH–H and SnH–H)", "note": "Its own record lists a doubt.", "r²SCAN+rVV10": 0.68, "HSE06-D3(BJ)": 0.72, "rev-vdW-DF2": 0.37, "RPBE": 0.21, "ωB97M-V": 0.91}], "agreement": {"margin": 0.03, "all methods but RPBE": {"on_each_member's_sign": {"agree": 2, "disagree": 0}, "on_each_pair's_order": {"agree": 1, "disagree": 0}}, "all methods": {"on_each_member's_sign": {"agree": 2, "disagree": 0}, "on_each_pair's_order": {"agree": 1, "disagree": 0}}, "HSE06-D3(BJ) against r²SCAN+rVV10": {"on_each_member's_sign": {"agree": 2, "disagree": 0}, "on_each_pair's_order": {"agree": 1, "disagree": 0}, "mean_difference": 0.03, "mean_absolute_difference_as_percent_of_the_mean_size": 3.1, "mean_absolute_difference_in_changes_between_members_as_percent_of_their_mean_size": 3.6}, "rev-vdW-DF2 against r²SCAN+rVV10": {"on_each_member's_sign": {"agree": 2, "disagree": 0}, "on_each_pair's_order": {"agree": 1, "disagree": 0}, "mean_difference": -0.3, "mean_absolute_difference_as_percent_of_the_mean_size": 31.3, "mean_absolute_difference_in_changes_between_members_as_percent_of_their_mean_size": 3.6}, "ωB97M-V against r²SCAN+rVV10": {"on_each_member's_sign": {"agree": 2, "disagree": 0}, "on_each_pair's_order": {"agree": 1, "disagree": 0}, "mean_difference": 0.195, "mean_absolute_difference_as_percent_of_the_mean_size": 20.3, "mean_absolute_difference_in_changes_between_members_as_percent_of_their_mean_size": 12.5}, "RPBE against r²SCAN+rVV10": {"on_each_member's_sign": {"agree": 2, "disagree": 0}, "on_each_pair's_order": {"agree": 1, "disagree": 0}, "mean_difference": -0.56, "mean_absolute_difference_as_percent_of_the_mean_size": 58.3, "mean_absolute_difference_in_changes_between_members_as_percent_of_their_mean_size": 32.1}}}]}